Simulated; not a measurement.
{"formula": "Sr2LaSe3", "space_group": "P-3m1", "property": "relaxed structure and formation energy", "method": {"name": "r²SCAN+rVV10", "program": "dft"}, "notes": ["A learned potential took the relaxation's first steps, and DFT finished it. No distortion of lower symmetry was looked for, except any that an order of spins or orbitals brings, so the crystal may be unstable against one.", "The hull is built from a list of measured and predicted phases of these elements, in the same method. Most of those were relaxed by a learned potential and then loosely by DFT, which in a few left the potential's cell as it was.", "The states at the Fermi level are averaged over about 0.1 eV.", "A label such as Se1 counts that element's sites, in the structure's order.", "The formation energy is relative to fcc Sr (ferromagnetic in r²SCAN+rVV10, unlike the real metal; the moments lower that metal by about 8 meV per Sr atom), double hcp La and trigonal Se.", "Our list of phases has no other structure of this formula, so none was compared."], "values": {"formation_energy_eV_per_atom": -2.315, "energy_above_hull_meV_per_atom": 34, "cohesive_energy_eV_per_atom": 5.02, "band_gap_eV": 0.0, "states_at_fermi_level_per_eV_per_atom": 0.29, "unenhanced_sommerfeld_coefficient_mJ_per_K2_per_mol_of_atoms": 0.68, "density_g_per_cm3": 5.19, "volume_Å3_per_atom": 29.4, "magnetic_order": "none", "dimensions_of_bonding": 3, "is_polar": false, "nearest_neighbours_Å": {"La–Se": 3.07, "Sr–Se": 3.09}, "neighbours": {"Sr": "6 Se (3 at 3.09 and 3 at 3.10 Å) [SrSe₆ octahedron]", "La": "6 Se at 3.07 Å [LaSe₆ octahedron]", "Se1": "6 Sr at 3.09 Å", "Se2": "3 La at 3.07 Å and 3 Sr at 3.10 Å"}, "lowest_mixture_of_other_formulas": [{"formula": "SrSe", "space_group": "Fm-3m", "share_of_atoms": 0.667, "formation_energy_eV_per_atom": -2.388, "structure_is_from": "the Materials Project"}, {"formula": "LaSe", "space_group": "Fm-3m", "share_of_atoms": 0.333, "formation_energy_eV_per_atom": -2.274, "structure_is_from": "the Materials Project"}], "energy_above_that_mixture_meV_per_atom": 34}, "structure": {"cell": {"a": 4.342, "c": 10.802}, "sites": [["Sr", "2d", "1/3", "2/3", 0.3329], ["La", "1a", 0, 0, 0], ["Se", "1b", 0, 0, 0.5], ["Se", "2d", "1/3", "2/3", 0.8361]], "relaxed_in": "r²SCAN+rVV10", "before_relaxation": {"source": "a calculated one from the Open Quantum Materials Database", "space_group": "P-3m1", "cell": {"a": 4.369, "c": 10.857}, "sites": [["Sr", "2d", "1/3", "2/3", 0.3325], ["La", "1a", 0, 0, 0], ["Se", "1b", 0, 0, 0.5], ["Se", "2d", "1/3", "2/3", 0.8375]]}}, "notes_on_the_results": {"notes": ["Through its 6 Se, Sr shares edges with 9 Sr and 3 La, and corners with 3 Sr (Sr–Se–Sr 180°) and 3 La. Through its 6 Se, La shares edges with 6 Sr and 6 La, and corners with 6 Sr.", "No lower state came from starting with parallel or opposed spins."], "on_the_method": {"known_error": "On compounds with a large volume per atom in our tests, it missed measured formation enthalpies by 0.06 eV per atom and volumes by 1.7% on average. Its competing phases and elements may have used any of our builds. Put on one zero, their energies agreed within 0.13 meV per atom in nine of ten, but about one magnetic run in fifty ended in another state."}}, "run_times": {"relaxation_and_ground_state": ["The learned potential PET-MAD, first guess at the structure, which DFT may not use (6 atoms): 13 s on 4 vCPUs (AMD EPYC).", "r²SCAN+rVV10 single point, 7 runs (6 atoms): from 4 s (256 k-points, light settings) to 12 s (576 k-points) on 4 vCPUs (AMD EPYC), summing to 62 s.", "r²SCAN+rVV10 single point, 3 runs (12 atoms, 128 k-points, spin-polarised, light settings): 8 to 12 s each on 16 vCPUs (AMD EPYC), summing to 30 s.", "r²SCAN+rVV10 relaxation (6 atoms, 243 k-points, 5 steps): 8 s on 16 vCPUs (AMD EPYC).", "r²SCAN+rVV10 single point with band energies (6 atoms, 243 k-points, bands at 139 k-points): 7 s on 16 vCPUs (AMD EPYC).", "Together these used 17 vCPU-minutes."]}}